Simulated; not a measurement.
{"formula": "La3TeO7", "space_group": "Cmcm", "property": "plasma frequency and Fermi velocity", "method": {"name": "r²SCAN", "program": "The DFT code and BoltzTraP2 26.3.1", "known_error": "In our tests on 28 metals, its plasma frequencies missed the measured ones by 13% in the median and were mostly too high, most of all in the magnets Fe and FeSn, at 1.7 and 2.6 times the measured."}, "notes": ["The sums over the Fermi surface are at 300 K, without spin–orbit coupling. The plasma frequency is Drude's, unscreened. All electrons are taken to have one mean free path λ, which isn't calculated. Correlations that make electrons heavier are left out."], "caution": "Some of these results are doubtful; see the notes after them.", "values": {"plasma_frequency_eV": 1.53, "rms_fermi_velocity_1e5_m_per_s": 3.71, "resistivity_times_mean_free_path_1e-16_ohm_m2": 81.0, "lowest_plasma_frequency_eV": 0.33, "highest_plasma_frequency_eV": 2.59, "resistivity_times_mean_free_path_along_best_axis_1e-16_ohm_m2": 28.5, "resistivity_times_mean_free_path_along_worst_axis_1e-16_ohm_m2": null}, "structure": {"cell": {"a": 7.792, "b": 11.145, "c": 7.956}, "sites": [["La", "4a", 0, 0, 0], ["La", "8g", 0.2375, 0.2627, 0.25], ["Te", "4b", 0, 0.5, 0], ["O", "4c", 0, 0.1339, 0.25], ["O", "4c", 0, 0.4516, 0.25], ["O", "4c", 0, 0.8712, 0.25], ["O", "16h", 0.194, 0.3769, 0.5235]], "relaxed_in": "r²SCAN", "starting_structure": "a calculated one from the Alexandria database"}, "ground_state": {"method": "r²SCAN", "program": "dft", "energy_above_hull_meV_per_atom": 86, "magnetic_order": "none"}, "notes_on_the_results": {"notes": ["The plasma frequency is 2.59 eV along c, 0.47 along b and 0.33 along a, with a root mean square of 1.53. On their own k-mesh, these sums have 0.10 states per eV and atom at the Fermi level.", "The resistivity times λ is 28.5 × 10⁻¹⁶ Ω m² along c, 777 along b and 1400 along a, with a harmonic mean of 81.0. A product of over 999 isn't given as a value, since it is only rough, and the k-mesh's noise can make it far too low.", "A check of the slopes at some points suggests that the interpolation makes the plasma frequency about 3% too high.", "Its free electrons move almost only along one direction. Such a metal often opens a gap by a Peierls distortion, which needs a larger cell or less symmetry than the relaxation allows.", "The remaining notes are on the crystal's structure and ground state.", "The ground state's Fermi level lies about 0.8 eV above a gap of about 1.6 eV, with 2 electrons between them for every 22 atoms, and about 1.1 eV below a gap of about 0.9 eV, with 2 holes between them for every 22 atoms.", "By the formula's charges, its Te has a partly filled s shell, so in the real crystal those ions may split into two valences and open a gap. In our tests BaBiO₃, SrBiO₃ and BiO₂ were metals with one Bi site, but had gaps in lower forms with two."]}, "run_times": {"this_property": ["r²SCAN single point with band energies, 30 runs (22 atoms, 128 k-points): from 16 s (bands at 48 k-points) to 1.8 min (bands at 1,162 k-points) on 16 vCPUs (AMD EPYC), summing to 36 min.", "BoltzTraP2, band interpolation and Boltzmann transport, 5 runs (22 atoms, 2 bands): from 3 s (48 irreducible k-points) to 23 s (1,863 irreducible k-points) on 4 vCPUs (AMD EPYC), summing to 38 s.", "BoltzTraP2, band interpolation and Boltzmann transport, 2 runs (22 atoms, 2 bands): 1.8 min (5,517 irreducible k-points) and 16 min (15,100 irreducible k-points) on 32 vCPUs (AMD EPYC).", "Together these used 19 vCPU-hours."]}}